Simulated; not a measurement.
{"material": "I4/mmm TaNi₂(001) on P6₃/mmc AuSn(10-11)", "family": "joints between two conductors", "design": {"substrate": "AuSn", "film": "TaNi2", "fit": 1}, "method": "One abrupt interface between two stoichiometric slabs in vacuum, at 0 K, with the film strained to the substrate. Indices are on the axes of each space group's standard setting. Each crystal was relaxed beforehand in r²SCAN+rVV10 in VASP. The learned potential PET-MAD ranked its faces and endings, and with D3 chose the arrangement, and but for magnetic metals and some other magnets set the film's thinning and inner displacements and each slab's far face, which DFT holds as they are. r²SCAN+rVV10 in our DFT code (PAW, 480 eV, dipole correction) relaxed up to 6 Å on each side of the interface, and the same atoms of each slab alone, for up to three pairs of endings. The values are those of the pair with the highest work of separation less the cost of its two cuts, which is the potential's less what the bare slabs gain in DFT.", "check_against_measurements": {"summary": "The works were compared with published values for 30 pairs. The 6 pairs of solid elements, whose values rest on estimated surface energies, were 0.27 J/m² off (root mean square), but the 24 of a metal on a carbide, nitride or boride, mostly measured as liquid drops and then raised by 28% (the median by which the solid metals' calculated surface energies exceed their liquids' measured surface tensions), were 1.3 J/m² too high on average, and their differences hardly beat predicting none (1.15 against 1.26 J/m²). The work functions of 41 faces, nearly all of elements, were 0.31 eV off, and 0.11 eV too low on average. Works between other compounds, and the distance, are unchecked. About a fifth of the library was added after this comparison: most of its magnets, ordered alloys and semimetals, every crystal of over 24 atoms, and those with Pr, Nd or a noble gas.", "properties": {"work of separation": {"bar": "missed, with an error in a change of 1.18 J/m², against a bar of 0.45 and 1.44 for predicting no change", "least_change_taken_as_resolved": "1.45 J/m²"}, "contact potential": {"bar": "missed, with an error in a change of 0.41 eV, against a bar of 0.30 and 0.82 for predicting no change", "least_change_taken_as_resolved": "0.45 eV"}}}, "warnings": ["Nothing tests how far the two crystals would react in time, or whether this interface could be grown. Other faces, endings or oxygen contents can give very different values."], "substrate": {"formula": "AuSn", "space_group": "P6_3/mmc", "lattice_lengths_A": [4.334, 4.334, 5.586], "face": "(10-11)", "cells_in_the_ending": 1, "outer_planes_before_relaxing": "AuSn, Sn at 0.5 Å, Au at 1.8 Å", "on_the_relaxed_bare_face": "each element's outermost atom lies at a depth of 0.0 Å for Sn and 0.4 Å for Au", "bare_work_function_eV": 4.4}, "film": {"formula": "TaNi2", "space_group": "I4/mmm", "lattice_lengths_A": [3.135, 3.135, 7.807], "face": "(001)", "cells_in_the_ending": 1, "outer_planes_before_relaxing": "Ni, Ta at 1.3 Å, Ni at 2.6 Å", "on_the_relaxed_bare_face": "each element's outermost atom lies at a depth of 0.0 Å for Ni and 1.3 Å for Ta", "note": "The lattice lengths are the unstrained crystal's, and the bare levels the strained film's.", "bare_work_function_eV": 5.21}, "fit": "3 cells of TaNi₂(001) on 1 of AuSn(10-11), with [1-10] along [1-210], in 29.2 Å² and 43 atoms; the film is strained by +1.2% and −2.2% in the plane and +0.6% along its normal", "values": {"work_of_separation_J_per_m2": 3.47, "shortest_distance_across_A": 2.64, "contact_potential_eV": 0.81}, "standard_errors": {}, "definitions": {"work_of_separation_J_per_m2": "The energy to part the interface into two relaxed slabs, with the film still strained.", "shortest_distance_across_A": "The shortest distance between an atom of the substrate and one of the film.", "contact_potential_eV": "The film's work function less the substrate's, on the bare faces that join."}, "search": ["the learned potential PET-MAD, with D3's dispersion, relaxed 32 placings of 2 pairs of endings, and has a work of separation of 3.59 J/m² for this one", "AuSn ends, before relaxing and in one cell of its face, in AuSn, Sn at 0.5 Å, Au at 1.8 Å", "TaNi₂ ends, before relaxing and in one cell of its face, in Ni, Ta at 1.3 Å, Ni at 2.6 Å"], "other_endings": ["in the same DFT with AuSn ending in Au, AuSn at 1.4 Å, Sn at 1.8 Å, which ranks 0.51 J/m² behind: contact potential +0.56 eV and work of separation 2.96 J/m², with a bare work function of 4.65 eV for AuSn and Ni–Sn nearest across (its joined cell's furthest atom, of Au, moved 0.32 Å)"], "bonding": "shortest distance across 2.64 Å (Ni–Sn, the film's atom first); contacts within 1.17 times their covalent radii and 0.7 Å of both atoms' shortest: Ni–Sn 27.4 per nm² at 2.64–2.87 Å, Ni–Au 13.7 per nm² at 2.69–2.92 Å, Ta–Au 3.4 per nm² at 2.87 Å, Ta–Sn 6.9 per nm² at 2.99–3.10 Å", "structure": {"cell_A": [[4.334, 0.0, 0.0], [-2.167, 6.73, 0.0], [0.0, 0.0, 35.84]], "symbols": "Au Sn Au Sn Au Sn Au Sn Au Sn Au Sn Au Sn Au Sn Ni Ta Ni Ni Ta Ni Ni Ta Ni Ni Ta Ni Ni Ta Ni Ni Ta Ni Ni Ta Ni Ni Ta Ni Ni Ta Ni", "substrate_atoms": 16, "positions_from_the_learned_potential_A": [[-0.0, 5.43, 6.69], [2.17, 1.19, 7.48], [0.0, 2.87, 7.8], [2.17, 4.66, 8.13], [-0.0, 0.54, 9.39], [0.0, 3.05, 10.71], [2.17, 4.89, 10.93], [2.17, 0.02, 11.16], [2.17, 2.54, 12.49], [2.17, 5.19, 13.68], [2.17, 0.3, 14.15], [0.0, 2.04, 14.29], [0.0, 4.55, 15.34], [2.16, 0.52, 16.97], [-0.0, 2.41, 17.23], [2.17, 4.55, 17.12], [2.16, 2.54, 29.15], [-0.01, 2.54, 27.91], [2.17, 2.54, 26.55], [-0.0, 2.54, 25.28], [2.17, 2.54, 23.97], [-0.0, 2.55, 22.66], [2.16, 2.52, 21.38], [-0.0, 2.54, 20.07], [2.17, 2.53, 18.81], [-0.01, 0.29, 29.15], [2.16, 0.29, 27.91], [-0.0, 0.3, 26.55], [2.17, 0.3, 25.28], [-0.0, 0.3, 23.97], [2.17, 0.27, 22.66], [0.0, 0.33, 21.34], [2.16, 0.3, 20.09], [-0.0, 0.08, 18.64], [-0.01, 4.78, 29.15], [2.16, 4.78, 27.91], [-0.0, 4.78, 26.55], [2.17, 4.78, 25.28], [-0.0, 4.78, 23.97], [2.17, 4.8, 22.66], [0.0, 4.77, 21.35], [2.16, 4.77, 20.11], [0.0, 5.01, 18.66]], "relaxed_positions_A": [[-0.0, 5.43, 6.69], [2.17, 1.19, 7.48], [0.0, 2.87, 7.8], [2.17, 4.66, 8.13], [-0.0, 0.54, 9.39], [0.0, 3.05, 10.71], [2.17, 4.89, 10.93], [2.17, 0.02, 11.16], [2.17, 2.54, 12.49], [2.15, 5.19, 13.68], [2.15, 0.29, 14.17], [-0.01, 2.04, 14.27], [-0.02, 4.54, 15.34], [2.18, 0.5, 17.01], [0.01, 2.43, 17.21], [2.16, 4.57, 17.14], [2.17, 2.52, 29.18], [-0.0, 2.52, 27.94], [2.17, 2.52, 26.57], [0.0, 2.52, 25.3], [2.17, 2.52, 24.0], [0.0, 2.52, 22.67], [2.17, 2.52, 21.39], [0.01, 2.53, 20.08], [2.18, 2.53, 18.81], [-0.0, 0.27, 29.18], [2.17, 0.27, 27.94], [0.0, 0.28, 26.57], [2.17, 0.28, 25.3], [0.0, 0.28, 24.0], [2.17, 0.27, 22.66], [0.01, 0.31, 21.36], [2.17, 0.28, 20.1], [0.01, 0.16, 18.69], [-0.0, 4.76, 29.18], [2.17, 4.76, 27.94], [0.0, 4.77, 26.57], [2.17, 4.77, 25.3], [0.0, 4.77, 24.0], [2.17, 4.78, 22.67], [0.0, 4.74, 21.38], [2.17, 4.77, 20.12], [-0.0, 4.93, 18.72]], "largest_force_eV_per_A": 0.018}, "run_times": ["structure search with the learned potential PET-MAD and D3 (43 atoms): 100 s on 16 vCPUs (AMD EPYC).", "r²SCAN+rVV10 relaxation of a slab in our DFT code, 5 runs (16 to 43 atoms): 29 to 85 s each on 16 vCPUs (AMD EPYC, Intel Xeon).", "r²SCAN+rVV10 single point of a slab in our DFT code, 5 runs (16 to 43 atoms): 18 to 82 s each on 16 vCPUs (AMD EPYC)."]}